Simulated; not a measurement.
{"material": "Sc(0001) on Ta₂C(0001) (anti-CdI₂ structure)", "family": "metal films on conducting carbides and nitrides", "design": {"metal": "Sc(0001)", "substrate": "Ta2C(0001)"}, "interface": "Sc(0001) on Ta₂C(0001) (anti-CdI₂ structure)", "metal_structure": "hcp", "model": "A clean film on a clean face, at 0 K. It is strained to a common cell with at least six of its atoms to a layer, and never to a smaller one or a multiple of that, even where the two lattices match, so it usually meets the face at many different sites. The work of adhesion is the work to part them, or twice the metal's surface energy if that is less. The contact angle follows from it by the Young–Dupré equation.", "method": "r²SCAN+rVV10 with PAW at 450 eV, in the DFT code. The learned potential PET-MAD searched for the face's reconstruction and the film's placing, and DFT relaxed the lowest that it found, with the ceramic's lower half held and the film's outer layers rigid. There is no dipole correction. Each material's crystal and surface energy, and an insulator's band edges, were calculated once beforehand, and aren't among this design's timed runs.", "check_against_measurements": {"summary": "The work of adhesion was compared with published wetting, mostly read at second hand (Samsonov 1980, Xiao 1996, Nicholas 1998, Frage 2002, and others). Nearly all is of liquid drops, whose works were divided by 0.78, the median ratio of the liquids' measured tensions to the calculated surface energies. Only six pairs on these crystals were scored, too few for a verdict. Changes between Ag, Cu, Co and Ni on TiN were 0.89 J/m² off, against 1.68 for predicting none. The one change of substrate was 2.7 J/m² off, against a single doubtful angle for Co on ZrN, so the least change is supported only for a change of metal. On TiN and TiC, Ag, Cu, Co and Sn came out 0.5 to 1.2 J/m² too high. Pairs that reacted in the laboratory or were disputed were left out, though some are allowed here, such as Co on TiC. The angle was not scored, and the height is unchecked. Those six are all on the rock salt structure. Two that were found later, Cu on Mo₂C and Ag on Ti₂SnC, were missed by 0.1 and 0.2 J/m². The second was calculated to wet fully, so its value is just twice silver's surface energy. The other structures are unchecked, as are films of Sb, Bi and compounds.", "properties": {"work of adhesion": {"bar": "missed, with an error in a change of 1.30 J/m² where at most 0.45 was allowed, on 4 independent changes where 8 were needed", "least_change_taken_as_resolved": "1.5 J/m²"}}}, "known_limit": "The work to part is the strained film's, while the metal's surface energy is the unstrained one. The contact angle, the cap on the work of adhesion and any interface energy therefore mix the two, and may be biased where the strain changes the film's area by over 5%, as it does in this cell. The size of that bias wasn't calculated.", "work_of_adhesion_J_per_m2": 3.0, "work_to_part_J_per_m2": 3.95, "work_to_part_before_sides_relax_J_per_m2": 4.12, "work_to_part_by_PET_MAD_J_per_m2": 3.87, "given_back_as_sides_relax_J_per_m2": {"film": 0.12, "ceramic": 0.05}, "contact_angle_degrees": 0, "metal_surface_energy_J_per_m2": 1.5, "ceramic_surface_energy_mean_of_both_faces_J_per_m2": 3.41, "first_layer_above_highest_ceramic_atom_angstrom": 2.56, "first_layer_to_nearest_ceramic_atom": {"Sc–Ta": {"least_angstrom": 2.8, "mean_angstrom": 2.92, "film_atoms": 12, "film_atoms_near_the_least": 12, "near_means_within_angstrom": 0.35}, "Sc–C": {"least_angstrom": 3.81, "mean_angstrom": 3.99, "film_atoms": 12, "film_atoms_near_the_least": 11, "near_means_within_angstrom": 0.35}}, "in_the_top_angstrom_of_a_cell_of_the_bare_face": "1 Ta", "area_angstrom2": 108.4, "film_principal_strains": [-0.0269, -0.0269], "angle_as_laid_between_film_shortest_in_plane_bond_and_face_shortest_repeat_degrees": 16.1, "k_mesh": [3, 3, 1], "crystals": ["Ta₂C is indexed in P-3m1, with a = 3.103 Å, c = 4.933 Å, as DFT relaxed it. It started from the Crystallography Open Database's entry 8101059, which PET-MAD relaxed first."], "structure_relaxed_by_PET_MAD": {"cell_angstrom": [[3.103, -10.748, 0.0], [10.86, -2.687, 0.0], [0.0, 0.0, 28.967]], "elements": ["Ta", "Ta", "Ta", "Ta", "Ta", "Ta", "Ta", "Ta", "Ta", "Ta", "Ta", "Ta", "Ta", "C", "C", "C", "C", "C", "C", "C", "C", "C", "C", "C", "C", "C", "Ta", "Ta", "Ta", "Ta", "Ta", "Ta", "Ta", "Ta", "Ta", "Ta", "Ta", "Ta", "Ta", "Ta", "Ta", "Ta", "Ta", "Ta", "Ta", "Ta", "Ta", "Ta", "Ta", "Ta", "Ta", "Ta", "C", "C", "C", "C", "C", "C", "C", "C", "C", "C", "C", "C", "C", "Ta", "Ta", "Ta", "Ta", "Ta", "Ta", "Ta", "Ta", "Ta", "Ta", "Ta", "Ta", "Ta", "Sc", "Sc", "Sc", "Sc", "Sc", "Sc", "Sc", "Sc", "Sc", "Sc", "Sc", "Sc", "Sc", "Sc", "Sc", "Sc", "Sc", "Sc", "Sc", "Sc", "Sc", "Sc", "Sc", "Sc", "Sc", "Sc", "Sc", "Sc", "Sc", "Sc", "Sc", "Sc", "Sc", "Sc", "Sc", "Sc", "Sc", "Sc", "Sc", "Sc", "Sc", "Sc", "Sc", "Sc", "Sc", "Sc", "Sc", "Sc"], "positions_angstrom": [[10.861, -9.854, 5.5], [7.758, -9.854, 5.5], [4.656, -9.854, 5.5], [9.31, -7.166, 5.5], [6.207, -7.166, 5.5], [3.104, -7.166, 5.5], [7.758, -4.479, 5.5], [4.656, -4.479, 5.5], [1.553, -4.479, 5.5], [6.207, -1.792, 5.5], [3.104, -1.792, 5.5], [10.861, -4.479, 5.5], [12.413, -12.541, 5.5], [12.412, -10.749, 6.71], [9.309, -10.749, 6.71], [6.206, -10.749, 6.71], [10.861, -8.062, 6.71], [7.758, -8.062, 6.71], [4.655, -8.062, 6.71], [9.309, -5.375, 6.71], [6.206, -5.375, 6.71], [3.104, -5.375, 6.71], [7.758, -2.688, 6.71], [4.655, -2.688, 6.71], [1.552, -2.688, 6.71], [0.001, -0.0, 6.71], [9.308, -8.957, 7.956], [6.206, -8.957, 7.956], [3.103, -8.957, 7.956], [7.757, -6.27, 7.956], [4.654, -6.27, 7.956], [12.411, -8.957, 7.956], [6.206, -3.583, 7.956], [3.103, -3.583, 7.956], [10.86, -6.27, 7.956], [7.757, -11.644, 7.956], [1.551, -0.896, 7.956], [9.308, -3.583, 7.956], [10.86, -11.644, 7.956], [10.866, -9.855, 10.412], [7.755, -9.863, 10.406], [4.663, -9.862, 10.394], [9.303, -7.161, 10.403], [6.215, -7.168, 10.398], [3.116, -7.167, 10.396], [7.754, -4.468, 10.395], [4.653, -4.482, 10.395], [1.544, -4.486, 10.399], [6.206, -1.788, 10.4], [3.095, -1.807, 10.39], [10.852, -4.476, 10.391], [12.42, -12.531, 10.4], [12.443, -10.748, 11.665], [9.302, -10.756, 11.67], [6.202, -10.78, 11.657], [10.857, -8.065, 11.669], [7.769, -8.056, 11.661], [4.699, -8.068, 11.639], [9.294, -5.341, 11.648], [6.212, -5.359, 11.633], [3.115, -5.397, 11.641], [7.744, -2.655, 11.646], [4.632, -2.705, 11.637], [1.526, -2.717, 11.646], [13.976, -13.427, 11.654], [9.306, -8.97, 12.913], [6.262, -9.01, 12.9], [3.194, -8.934, 12.882], [7.744, -6.24, 12.901], [4.702, -6.279, 12.903], [12.43, -8.954, 12.906], [6.19, -3.556, 12.901], [3.06, -3.634, 12.896], [10.778, -6.27, 12.9], [7.748, -11.705, 12.901], [1.53, -0.958, 12.861], [9.285, -3.499, 12.872], [10.888, -11.594, 12.921], [10.965, -9.584, 15.422], [13.083, -11.882, 15.523], [16.262, -10.763, 15.488], [12.667, -15.171, 15.529], [15.734, -13.843, 15.61], [18.786, -12.979, 15.423], [15.109, -17.162, 15.484], [18.093, -16.164, 15.463], [10.186, -12.828, 15.479], [17.157, -19.388, 15.462], [20.309, -18.579, 15.459], [11.854, -18.118, 15.447], [9.706, -10.895, 18.207], [12.02, -13.176, 18.212], [15.108, -12.209, 18.207], [11.267, -16.291, 18.21], [14.4, -15.37, 18.196], [17.485, -14.443, 18.206], [13.608, -18.501, 18.209], [16.716, -17.604, 18.222], [19.794, -16.725, 18.229], [12.787, -10.004, 18.206], [19.003, -19.837, 18.232], [18.229, -11.323, 18.204], [11.0, -9.553, 20.874], [13.327, -11.792, 20.874], [16.43, -10.896, 20.874], [12.551, -14.927, 20.874], [15.654, -14.032, 20.874], [18.757, -13.136, 20.874], [14.879, -17.166, 20.874], [17.981, -16.271, 20.874], [10.224, -12.688, 20.874], [17.206, -19.406, 20.874], [20.308, -18.51, 20.874], [11.776, -18.062, 20.874], [9.707, -10.897, 23.467], [12.034, -13.136, 23.467], [15.137, -12.24, 23.467], [11.259, -16.271, 23.467], [14.362, -15.375, 23.467], [17.464, -14.479, 23.467], [13.586, -18.51, 23.467], [16.689, -17.614, 23.467], [19.791, -16.719, 23.467], [12.81, -10.001, 23.467], [19.016, -19.854, 23.467], [18.24, -11.344, 23.467]]}, "structure_relaxed_by_DFT": {"cell_angstrom": [[3.103, -10.748, 0.0], [10.86, -2.687, 0.0], [0.0, 0.0, 28.967]], "elements": ["Ta", "Ta", "Ta", "Ta", "Ta", "Ta", "Ta", "Ta", "Ta", "Ta", "Ta", "Ta", "Ta", "C", "C", "C", "C", "C", "C", "C", "C", "C", "C", "C", "C", "C", "Ta", "Ta", "Ta", "Ta", "Ta", "Ta", "Ta", "Ta", "Ta", "Ta", "Ta", "Ta", "Ta", "Ta", "Ta", "Ta", "Ta", "Ta", "Ta", "Ta", "Ta", "Ta", "Ta", "Ta", "Ta", "Ta", "C", "C", "C", "C", "C", "C", "C", "C", "C", "C", "C", "C", "C", "Ta", "Ta", "Ta", "Ta", "Ta", "Ta", "Ta", "Ta", "Ta", "Ta", "Ta", "Ta", "Ta", "Sc", "Sc", "Sc", "Sc", "Sc", "Sc", "Sc", "Sc", "Sc", "Sc", "Sc", "Sc", "Sc", "Sc", "Sc", "Sc", "Sc", "Sc", "Sc", "Sc", "Sc", "Sc", "Sc", "Sc", "Sc", "Sc", "Sc", "Sc", "Sc", "Sc", "Sc", "Sc", "Sc", "Sc", "Sc", "Sc", "Sc", "Sc", "Sc", "Sc", "Sc", "Sc", "Sc", "Sc", "Sc", "Sc", "Sc", "Sc"], "positions_angstrom": [[10.861, -9.854, 5.5], [7.758, -9.854, 5.5], [4.656, -9.854, 5.5], [9.31, -7.166, 5.5], [6.207, -7.166, 5.5], [3.104, -7.166, 5.5], [7.758, -4.479, 5.5], [4.656, -4.479, 5.5], [1.553, -4.479, 5.5], [6.207, -1.792, 5.5], [3.104, -1.792, 5.5], [10.861, -4.479, 5.5], [12.413, -12.541, 5.5], [12.412, -10.749, 6.71], [9.309, -10.749, 6.71], [6.206, -10.749, 6.71], [10.861, -8.062, 6.71], [7.758, -8.062, 6.71], [4.655, -8.062, 6.71], [9.309, -5.375, 6.71], [6.206, -5.375, 6.71], [3.104, -5.375, 6.71], [7.758, -2.688, 6.71], [4.655, -2.688, 6.71], [1.552, -2.688, 6.71], [0.001, -0.0, 6.71], [9.308, -8.957, 7.956], [6.206, -8.957, 7.956], [3.103, -8.957, 7.956], [7.757, -6.27, 7.956], [4.654, -6.27, 7.956], [12.411, -8.957, 7.956], [6.206, -3.583, 7.956], [3.103, -3.583, 7.956], [10.86, -6.27, 7.956], [7.757, -11.644, 7.956], [1.551, -0.896, 7.956], [9.308, -3.583, 7.956], [10.86, -11.644, 7.956], [10.869, -9.839, 10.434], [7.76, -9.856, 10.431], [4.665, -9.847, 10.422], [9.303, -7.151, 10.431], [6.212, -7.156, 10.424], [3.116, -7.149, 10.428], [7.752, -4.458, 10.425], [4.655, -4.472, 10.431], [1.547, -4.466, 10.434], [6.212, -1.784, 10.432], [3.102, -1.796, 10.425], [10.853, -4.464, 10.425], [12.422, -12.519, 10.431], [12.434, -10.728, 11.67], [9.311, -10.742, 11.671], [6.215, -10.762, 11.662], [10.854, -8.049, 11.673], [7.771, -8.051, 11.66], [4.693, -8.055, 11.651], [9.293, -5.338, 11.659], [6.212, -5.355, 11.645], [3.109, -5.375, 11.656], [7.752, -2.65, 11.664], [4.642, -2.691, 11.651], [1.528, -2.696, 11.667], [13.971, -13.412, 11.66], [9.31, -8.959, 12.927], [6.269, -8.987, 12.903], [3.171, -8.918, 12.885], [7.747, -6.245, 12.909], [4.692, -6.267, 12.913], [12.416, -8.934, 12.926], [6.197, -3.552, 12.918], [3.063, -3.61, 12.914], [10.784, -6.253, 12.918], [7.768, -11.684, 12.915], [1.543, -0.912, 12.855], [9.293, -3.504, 12.886], [10.888, -11.583, 12.933], [10.92, -9.669, 15.425], [13.031, -11.903, 15.522], [16.213, -10.786, 15.504], [12.64, -15.208, 15.543], [15.711, -13.922, 15.613], [18.734, -12.916, 15.442], [15.103, -17.26, 15.517], [18.135, -16.186, 15.476], [10.16, -12.827, 15.515], [17.158, -19.37, 15.488], [20.294, -18.617, 15.448], [11.899, -18.12, 15.462], [9.708, -10.909, 18.231], [12.022, -13.197, 18.221], [15.096, -12.228, 18.202], [11.256, -16.316, 18.216], [14.397, -15.389, 18.206], [17.489, -14.456, 18.207], [13.601, -18.519, 18.24], [16.723, -17.6, 18.241], [19.803, -16.748, 18.243], [12.783, -10.008, 18.216], [18.99, -19.849, 18.245], [18.214, -11.336, 18.221], [11.003, -9.555, 20.851], [13.33, -11.794, 20.851], [16.433, -10.898, 20.851], [12.554, -14.929, 20.851], [15.657, -14.033, 20.851], [18.76, -13.138, 20.851], [14.882, -17.168, 20.851], [17.984, -16.273, 20.851], [10.227, -12.69, 20.851], [17.209, -19.408, 20.851], [20.311, -18.512, 20.851], [11.779, -18.064, 20.851], [9.71, -10.898, 23.443], [12.037, -13.138, 23.443], [15.14, -12.242, 23.443], [11.262, -16.273, 23.443], [14.364, -15.377, 23.443], [17.467, -14.481, 23.443], [13.589, -18.512, 23.443], [16.692, -17.616, 23.443], [19.794, -16.72, 23.443], [12.813, -10.003, 23.443], [19.019, -19.855, 23.443], [18.243, -11.346, 23.443]]}, "work_of_adhesion_is_capped": "The calculated work to part is larger than the metal's own work of cohesion, so the work of adhesion is the latter. The work to part is the interface's, and a margin of under about 0.1 J/m² doesn't settle which would break first.", "run_times": ["search of a film's placings with PET-MAD (126 atoms): 35 s on 16 vCPUs (AMD EPYC).", "r²SCAN+rVV10 relaxation of a slab, 5 runs (48 to 126 atoms): 32 to 258 s each on 16 vCPUs (AMD EPYC, Intel Xeon)."]}